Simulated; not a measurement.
{"material": "amorphous Zr₀.₆Zn₀.₄O₁.₆ on Si", "family": "amorphous insulators on silicon, germanium and other cubic channels", "design": {"channel": "Si", "host": "Zr", "guest": "Zn", "share": 0.4, "nitrogen": 0}, "what": "one periodic stack of amorphous Zr₀.₆Zn₀.₄O₁.₆ and Si(001), with two interfaces", "formula": "Zn18Zr27O88Si88", "method": "A stack is periodic, with two abrupt interfaces on Si(001), and has no native oxide, interlayer, hydrogen or fixed charge. The insulator has just enough extra anions to take the electrons of the faces' cut bonds. The insulator was melted and quenched between the faces by the learned potential PET-MAD, with every mass set to 25 u, under restraints that keep the channel whole, its back bonds free of anions, the anions apart and the film unpolarised. Then r²SCAN relaxed it for up to about eight steps at one k-point, with the channel's inner planes held, and lined up the two sides by the potentials at their atoms. The insulator's edges are medians over 6 cells of the glass alone, which PET-MAD quenched and r²SCAN relaxed. They are from PBE0 with 1/ε∞ of exact exchange, in one snapshot of PET-MAD's zero-point and 300 K vibrations. The channel's edges are HSE06's at r²SCAN's lattice, with the valence edge raised as spin–orbit coupling raises r²SCAN's. The code is our DFT code, but for the channel's lattice and spin–orbit shift and the glass's ε∞, which are VASP's.", "check_against_measurements": {"summary": "This method failed its check, against internal photoemission from one group on 12 channels and photoemission from seven groups on silicon. Between channels, a change in the insulator's conduction edge over the channel's valence edge was 0.68 eV off (root mean square), where 0.5 was allowed and predicting no change gives 0.70. A change of insulator was 0.69 eV off for electrons, against 0.64, and 0.87 for holes, against 0.92. Without silica, both were about twice as far off as predicting no change. Against internal photoemission, the conduction edges of insulators other than silica lay 0.5 eV too low on silicon, on average, and 0.5 eV too high on germanium. Barriers for holes were 0.7 eV too high on average, and Al₂O₃'s and HfO₂'s on silicon 0.9 to 2.3 eV too high. Nine of the alloy channels weren't compared, SiGe among them. The channel's gap, which the barrier for electrons subtracts, is unchecked, as are the density, the permittivity and the bonds.", "properties": {}}, "caveats": ["The potential feels no long-range field, and it sets where the ions near the interface end up, and so the interface's dipole. Melting eight pairs again in r²SCAN moved their mean barriers by up to 0.7 eV, and the standard errors leave that out.", "A stack has a gap if r²SCAN gives it over 0.3 eV at its one k-point. The others are averaged in, and the mean is unsound if they are the majority.", "By our own rule, a cell is partly crystallised if its cations' strongest Bragg peak is over half a perfect crystal's. Glassy ones have 0.15 to 0.4 of it, and some lie between.", "The hybrid's gaps of these glasses can miss those of real films by about 2 eV either way. Silica's is 9.9 eV against a measured 8.9 (Afanas'ev and Stesmans, 2000)."], "why_null": "On silicon, melts by this potential put the conduction edges of Al₂O₃, AlN and ZrO₂ 0.9 to 1.7 eV below those from internal photoemission, so such melts' barriers are left null where the cations are mostly Al or mostly Zr.", "against_photoemission": "This very pair wasn't compared. In the check's ZrO₂ on Si, the insulator's conduction edge over the channel's valence edge is 0.57 eV below the median of 3 series of measurements (whose values span 1.0 eV), and the barrier for holes is 0.30 eV above the median of 3 series of measurements (whose values span 0.6 eV). This design may miss by another amount.", "this_stack": {"electron_barrier_ev": null, "hole_barrier_ev": null, "r2scan_gap_at_one_k_point_ev": 1.02}, "mean_of_all_stacks": {"electron_barrier_ev": null, "hole_barrier_ev": null, "percent_with_a_gap": 100.0}, "partly_crystallised": false, "strongest_bragg_peak_of_the_cations": 0.207, "mean_atom_of_the_channel_faces": {"bonds_to_insulator_anions": 2.062, "bonds_to_insulator_cations": 0.062, "bonds_along_the_face": 0.0, "share_with_under_four_bonds": 0.0}, "largest_force_left_ev_angstrom": 0.212, "quench_ps": 13.8, "structure_from_learned_potential": {"lattice_angstrom": [[10.88, 0.0, 0.0], [0.0, 10.88, 0.0], [0.0, 0.0, 31.299]], "sites_fractional": [["Si", 0.9834, 0.9802, 0.4342], ["Si", 0.2807, 0.2619, 0.4383], ["Si", 0.0133, 0.5175, 0.4337], ["Si", 0.2317, 0.7114, 0.4441], ["Si", 0.5179, 0.0147, 0.435], ["Si", 0.7357, 0.2146, 0.4363], ["Si", 0.481, 0.4753, 0.4347], ["Si", 0.7707, 0.7775, 0.4345], ["Si", 0.128, 0.3697, 0.3951], ["Si", 0.3811, 0.1259, 0.3909], ["Si", 0.1355, 0.8684, 0.3975], ["Si", 0.3712, 0.6191, 0.3935], ["Si", 0.633, 0.3716, 0.3949], ["Si", 0.8777, 0.1201, 0.3897], ["Si", 0.6232, 0.8736, 0.3911], ["Si", 0.8777, 0.6317, 0.3911], ["Si", 0.002, 0.2513, 0.3489], ["Si", 0.2509, 0.9984, 0.3501], ["Si", 0.006, 0.7545, 0.3487], ["Si", 0.2475, 0.4964, 0.3487], ["Si", 0.5047, 0.2531, 0.3481], ["Si", 0.7479, 0.9981, 0.3469], ["Si", 0.4963, 0.7471, 0.3492], ["Si", 0.7518, 0.5012, 0.3495], ["Si", 0.125, 0.125, 0.3041], ["Si", 0.375, 0.375, 0.3041], ["Si", 0.125, 0.625, 0.3041], ["Si", 0.375, 0.875, 0.3041], ["Si", 0.625, 0.125, 0.3041], ["Si", 0.875, 0.375, 0.3041], ["Si", 0.625, 0.625, 0.3041], ["Si", 0.875, 0.875, 0.3041], ["Si", 0.0, 0.0, 0.2607], ["Si", 0.25, 0.25, 0.2607], ["Si", 0.0, 0.5, 0.2607], ["Si", 0.25, 0.75, 0.2607], ["Si", 0.5, 0.0, 0.2607], ["Si", 0.75, 0.25, 0.2607], ["Si", 0.5, 0.5, 0.2607], ["Si", 0.75, 0.75, 0.2607], ["Si", 0.125, 0.375, 0.2172], ["Si", 0.375, 0.125, 0.2172], ["Si", 0.125, 0.875, 0.2172], ["Si", 0.375, 0.625, 0.2172], ["Si", 0.625, 0.375, 0.2172], ["Si", 0.875, 0.125, 0.2172], ["Si", 0.625, 0.875, 0.2172], ["Si", 0.875, 0.625, 0.2172], ["Si", 0.0, 0.25, 0.1738], ["Si", 0.25, 0.0, 0.1738], ["Si", 0.0, 0.75, 0.1738], ["Si", 0.25, 0.5, 0.1738], ["Si", 0.5, 0.25, 0.1738], ["Si", 0.75, 0.0, 0.1738], ["Si", 0.5, 0.75, 0.1738], ["Si", 0.75, 0.5, 0.1738], ["Si", 0.125, 0.125, 0.1303], ["Si", 0.375, 0.375, 0.1303], ["Si", 0.125, 0.625, 0.1303], ["Si", 0.375, 0.875, 0.1303], ["Si", 0.625, 0.125, 0.1303], ["Si", 0.875, 0.375, 0.1303], ["Si", 0.625, 0.625, 0.1303], ["Si", 0.875, 0.875, 0.1303], ["Si", 0.9997, 0.9969, 0.0885], ["Si", 0.2513, 0.2546, 0.0855], ["Si", 0.0, 0.4973, 0.0855], ["Si", 0.2565, 0.7453, 0.088], ["Si", 0.4964, 0.0029, 0.0832], ["Si", 0.7519, 0.2501, 0.0884], ["Si", 0.4971, 0.501, 0.0875], ["Si", 0.7497, 0.7557, 0.0854], ["Si", 0.1298, 0.377, 0.0395], ["Si", 0.3726, 0.1374, 0.0383], ["Si", 0.1341, 0.8776, 0.0481], ["Si", 0.3626, 0.6101, 0.0428], ["Si", 0.6327, 0.3811, 0.0465], ["Si", 0.8687, 0.1163, 0.0462], ["Si", 0.6252, 0.878, 0.0381], ["Si", 0.8817, 0.6329, 0.0434], ["Si", 0.0138, 0.2177, 0.0057], ["Si", 0.2238, 0.0189, 0.0002], ["Si", 0.0278, 0.7463, 0.0028], ["Si", 0.2033, 0.5198, 0.9835], ["Si", 0.5314, 0.2482, 0.9999], ["Si", 0.7299, 0.0302, 0.9943], ["Si", 0.5067, 0.7235, 0.004], ["Si", 0.7305, 0.5315, 0.0033], ["Zr", 0.9467, 0.5075, 0.699], ["Zn", 0.4761, 0.5789, 0.9343], ["O", 0.3914, 0.9407, 0.7261], ["O", 0.3955, 0.3563, 0.7895], ["O", 0.8375, 0.705, 0.8438], ["O", 0.2866, 0.105, 0.8259], ["O", 0.8218, 0.3753, 0.7143], ["O", 0.6197, 0.8261, 0.7823], ["O", 0.1173, 0.6145, 0.453], ["O", 0.8774, 0.8664, 0.7755], ["O", 0.4766, 0.1389, 0.5657], ["O", 0.9412, 0.2579, 0.9625], ["O", 0.3832, 0.6004, 0.6481], ["O", 0.5265, 0.3263, 0.9555], ["O", 0.8951, 0.7104, 0.5875], ["O", 0.5319, 0.3603, 0.6189], ["O", 0.2674, 0.9644, 0.9556], ["O", 0.7706, 0.2724, 0.5746], ["Zr", 0.6022, 0.3391, 0.8971], ["Zr", 0.4448, 0.2057, 0.8275], ["Zr", 0.8409, 0.8719, 0.6066], ["O", 0.434, 0.6786, 0.8173], ["Zn", 0.6783, 0.5938, 0.5033], ["O", 0.5689, 0.1582, 0.8773], ["Zn", 0.6433, 0.0056, 0.787], ["O", 0.7173, 0.74, 0.48], ["O", 0.3287, 0.6429, 0.74], ["O", 0.9911, 0.9928, 0.6121], ["O", 0.3143, 0.5021, 0.9463], ["O", 0.3329, 0.4672, 0.5516], ["Zn", 0.4173, 0.2975, 0.7326], ["O", 0.1022, 0.4118, 0.7089], ["Zn", 0.393, 0.1004, 0.5129], ["O", 0.8907, 0.8712, 0.6749], ["Zr", 0.0343, 0.0069, 0.6749], ["Zr", 0.9074, 0.1628, 0.5992], ["Zn", 0.4008, 0.5927, 0.519], ["O", 0.0164, 0.4656, 0.5533], ["O", 0.552, 0.7728, 0.6972], ["Zr", 0.8798, 0.3741, 0.5252], ["O", 0.6217, 0.1321, 0.9882], ["O", 0.1751, 0.4931, 0.631], ["O", 0.2054, 0.0657, 0.6582], ["Zr", 0.2498, 0.7115, 0.8288], ["O", 0.5935, 0.3304, 0.717], ["O", 0.7916, 0.4898, 0.9579], ["O", 0.6857, 0.0287, 0.7216], ["Zn", 0.9715, 0.9809, 0.9463], ["O", 0.5598, 0.521, 0.8856], ["O", 0.257, 0.1932, 0.4844], ["Zr", 0.0147, 0.7738, 0.7445], ["O", 0.2188, 0.7688, 0.8844], ["O", 0.7878, 0.0188, 0.9452], ["O", 0.0127, 0.0363, 0.4819], ["O", 0.1678, 0.7273, 0.5775], ["Zr", 0.7927, 0.1887, 0.7061], ["O", 0.0039, 0.9725, 0.8857], ["Zn", 0.7712, 0.5706, 0.6007], ["O", 0.7776, 0.2054, 0.7746], ["O", 0.1245, 0.9121, 0.7228], ["Zr", 0.3501, 0.43, 0.6094], ["O", 0.0794, 0.6885, 0.7974], ["Zr", 0.9246, 0.4043, 0.9277], ["Zr", 0.3043, 0.8179, 0.5555], ["Zn", 0.5112, 0.0551, 0.7068], ["O", 0.001, 0.2037, 0.6568], ["O", 0.862, 0.6477, 0.7372], ["O", 0.6683, 0.8495, 0.6257], ["Zr", 0.6085, 0.2039, 0.6032], ["O", 0.1004, 0.4563, 0.948], ["O", 0.6109, 0.6166, 0.9876], ["Zr", 0.9054, 0.0584, 0.7895], ["O", 0.3049, 0.8586, 0.7935], ["O", 0.2577, 0.0097, 0.5522], ["O", 0.6164, 0.5586, 0.7798], ["O", 0.9142, 0.518, 0.6383], ["Zn", 0.8963, 0.3372, 0.8377], ["O", 0.1622, 0.2417, 0.8933], ["Zn", 0.8912, 0.8644, 0.858], ["O", 0.4938, 0.113, 0.6494], ["Zr", 0.4599, 0.4983, 0.8272], ["O", 0.3799, 0.3714, 0.4495], ["O", 0.9593, 0.8194, 0.9658], ["O", 0.4461, 0.7453, 0.9559], ["Zr", 0.1869, 0.2619, 0.6761], ["O", 0.1446, 0.6614, 0.9835], ["O", 0.6265, 0.1156, 0.4479], ["Zn", 0.7067, 0.8702, 0.6907], ["O", 0.5255, 0.5391, 0.4795], ["Zn", 0.9716, 0.5831, 0.8316], ["O", 0.4001, 0.3459, 0.8744], ["O", 0.4564, 0.7096, 0.5652], ["Zn", 0.7207, 0.0757, 0.8909], ["O", 0.849, 0.4711, 0.8006], ["O", 0.0179, 0.4528, 0.8707], ["O", 0.6037, 0.349, 0.8265], ["Zn", 0.1316, 0.117, 0.5197], ["O", 0.7723, 0.0041, 0.8365], ["O", 0.5041, 0.114, 0.7762], ["Zr", 0.7018, 0.3871, 0.7724], ["O", 0.871, 0.8857, 0.4462], ["O", 0.2749, 0.2556, 0.6174], ["O", 0.9793, 0.1881, 0.831], ["Zn", 0.5949, 0.4464, 0.6702], ["Zn", 0.2889, 0.8047, 0.9365], ["O", 0.3344, 0.3875, 0.6868], ["O", 0.7912, 0.316, 0.8905], ["Zr", 0.2471, 0.5558, 0.6928], ["Zr", 0.2537, 0.0164, 0.7632], ["O", 0.9415, 0.093, 0.7256], ["Zr", 0.0521, 0.5878, 0.5945], ["O", 0.0946, 0.0977, 0.9859], ["O", 0.2681, 0.5257, 0.8448], ["O", 0.0802, 0.653, 0.6982], ["Zr", 0.2213, 0.4131, 0.8937], ["O", 0.6374, 0.5892, 0.639], ["O", 0.4525, 0.9719, 0.4786], ["O", 0.7536, 0.1467, 0.6447], ["O", 0.9303, 0.4516, 0.4699], ["O", 0.0848, 0.0043, 0.7989], ["Zr", 0.3433, 0.0677, 0.6131], ["Zr", 0.5121, 0.7339, 0.6315], ["Zr", 0.4488, 0.7785, 0.754], ["O", 0.9944, 0.211, 0.5453], ["O", 0.2931, 0.736, 0.4917], ["O", 0.3798, 0.8827, 0.6144], ["O", 0.7544, 0.5004, 0.5444], ["O", 0.2612, 0.1816, 0.7297], ["Zr", 0.1193, 0.0968, 0.8581], ["Zn", 0.8575, 0.0765, 0.5105], ["O", 0.8039, 0.0188, 0.565], ["Zr", 0.7479, 0.6953, 0.7873], ["O", 0.7993, 0.2326, 0.4839]]}, "structure_after_r2scan": {"lattice_angstrom": [[10.88, 0.0, 0.0], [0.0, 10.88, 0.0], [0.0, 0.0, 31.299]], "sites_fractional": [["Si", 0.9804, 0.9815, 0.4329], ["Si", 0.2774, 0.2648, 0.436], ["Si", 0.0125, 0.5184, 0.4322], ["Si", 0.2292, 0.7121, 0.4405], ["Si", 0.5151, 0.0165, 0.4349], ["Si", 0.732, 0.2162, 0.4343], ["Si", 0.4789, 0.4759, 0.4326], ["Si", 0.7695, 0.7779, 0.4337], ["Si", 0.125, 0.3701, 0.3942], ["Si", 0.3789, 0.1263, 0.3906], ["Si", 0.1338, 0.8705, 0.3969], ["Si", 0.3703, 0.6198, 0.3918], ["Si", 0.6316, 0.3727, 0.3939], ["Si", 0.8752, 0.1209, 0.3889], ["Si", 0.6206, 0.8739, 0.3917], ["Si", 0.876, 0.632, 0.3908], ["Si", 0.0008, 0.2505, 0.3481], ["Si", 0.2505, 0.9986, 0.3494], ["Si", 0.0048, 0.7544, 0.3484], ["Si", 0.2466, 0.4955, 0.3479], ["Si", 0.5035, 0.2523, 0.3477], ["Si", 0.7461, 0.9969, 0.3468], ["Si", 0.4967, 0.7477, 0.3486], ["Si", 0.7517, 0.5013, 0.3488], ["Si", 0.125, 0.125, 0.3041], ["Si", 0.375, 0.375, 0.3041], ["Si", 0.125, 0.625, 0.3041], ["Si", 0.375, 0.875, 0.3041], ["Si", 0.625, 0.125, 0.3041], ["Si", 0.875, 0.375, 0.3041], ["Si", 0.625, 0.625, 0.3041], ["Si", 0.875, 0.875, 0.3041], ["Si", 0.0, 0.0, 0.2607], ["Si", 0.25, 0.25, 0.2607], ["Si", 0.0, 0.5, 0.2607], ["Si", 0.25, 0.75, 0.2607], ["Si", 0.5, 0.0, 0.2607], ["Si", 0.75, 0.25, 0.2607], ["Si", 0.5, 0.5, 0.2607], ["Si", 0.75, 0.75, 0.2607], ["Si", 0.125, 0.375, 0.2172], ["Si", 0.375, 0.125, 0.2172], ["Si", 0.125, 0.875, 0.2172], ["Si", 0.375, 0.625, 0.2172], ["Si", 0.625, 0.375, 0.2172], ["Si", 0.875, 0.125, 0.2172], ["Si", 0.625, 0.875, 0.2172], ["Si", 0.875, 0.625, 0.2172], ["Si", 0.0, 0.25, 0.1738], ["Si", 0.25, 0.0, 0.1738], ["Si", 0.0, 0.75, 0.1738], ["Si", 0.25, 0.5, 0.1738], ["Si", 0.5, 0.25, 0.1738], ["Si", 0.75, 0.0, 0.1738], ["Si", 0.5, 0.75, 0.1738], ["Si", 0.75, 0.5, 0.1738], ["Si", 0.125, 0.125, 0.1303], ["Si", 0.375, 0.375, 0.1303], ["Si", 0.125, 0.625, 0.1303], ["Si", 0.375, 0.875, 0.1303], ["Si", 0.625, 0.125, 0.1303], ["Si", 0.875, 0.375, 0.1303], ["Si", 0.625, 0.625, 0.1303], ["Si", 0.875, 0.875, 0.1303], ["Si", 0.0005, 0.9945, 0.0878], ["Si", 0.2501, 0.2546, 0.0858], ["Si", 0.9971, 0.4989, 0.0854], ["Si", 0.2553, 0.745, 0.0872], ["Si", 0.4957, 0.0036, 0.083], ["Si", 0.7512, 0.2492, 0.0884], ["Si", 0.496, 0.5016, 0.0869], ["Si", 0.7477, 0.7565, 0.0849], ["Si", 0.1221, 0.3721, 0.0404], ["Si", 0.3717, 0.1388, 0.0381], ["Si", 0.132, 0.8729, 0.0457], ["Si", 0.3589, 0.6081, 0.0412], ["Si", 0.6315, 0.3796, 0.0463], ["Si", 0.8633, 0.1107, 0.0462], ["Si", 0.6199, 0.8762, 0.0367], ["Si", 0.878, 0.6338, 0.0423], ["Si", 0.0069, 0.2128, 0.0066], ["Si", 0.2237, 0.0199, 0.0002], ["Si", 0.025, 0.7407, 0.9996], ["Si", 0.199, 0.5071, 0.9858], ["Si", 0.5302, 0.25, 0.9991], ["Si", 0.7227, 0.0284, 0.9937], ["Si", 0.5029, 0.7203, 0.0019], ["Si", 0.7286, 0.5278, 0.0028], ["Zr", 0.9432, 0.5157, 0.7013], ["Zn", 0.4726, 0.5509, 0.9403], ["O", 0.398, 0.9477, 0.7348], ["O", 0.3769, 0.3665, 0.7931], ["O", 0.8318, 0.7004, 0.8474], ["O", 0.2939, 0.0801, 0.8194], ["O", 0.8265, 0.3734, 0.7143], ["O", 0.6131, 0.8318, 0.7775], ["O", 0.1169, 0.6149, 0.4513], ["O", 0.8812, 0.8587, 0.7756], ["O", 0.4679, 0.1484, 0.566], ["O", 0.9327, 0.2465, 0.9625], ["O", 0.3955, 0.5851, 0.6466], ["O", 0.5258, 0.3306, 0.9545], ["O", 0.8897, 0.7177, 0.5818], ["O", 0.524, 0.3699, 0.6189], ["O", 0.2707, 0.9777, 0.954], ["O", 0.7624, 0.2781, 0.5741], ["Zr", 0.6015, 0.3316, 0.895], ["Zr", 0.4358, 0.2067, 0.8256], ["Zr", 0.8262, 0.8777, 0.6005], ["O", 0.4286, 0.6881, 0.8157], ["Zn", 0.6738, 0.5947, 0.5014], ["O", 0.5625, 0.1542, 0.8746], ["Zn", 0.6381, 0.0147, 0.7827], ["O", 0.7168, 0.7417, 0.4796], ["O", 0.3682, 0.6034, 0.7337], ["O", 0.9801, 0.9935, 0.608], ["O", 0.3097, 0.4826, 0.9486], ["O", 0.328, 0.4662, 0.5488], ["Zn", 0.4225, 0.3658, 0.7359], ["O", 0.0943, 0.4095, 0.7033], ["Zn", 0.3886, 0.1099, 0.5119], ["O", 0.8645, 0.88, 0.6666], ["Zr", 0.0199, 0.9939, 0.6726], ["Zr", 0.8956, 0.1638, 0.598], ["Zn", 0.3932, 0.5936, 0.5159], ["O", 0.0104, 0.4699, 0.5547], ["O", 0.5359, 0.7776, 0.6926], ["Zr", 0.8764, 0.378, 0.5241], ["O", 0.6196, 0.1348, 0.9852], ["O", 0.1781, 0.5183, 0.6285], ["O", 0.1909, 0.0601, 0.6536], ["Zr", 0.2501, 0.7202, 0.8336], ["O", 0.5887, 0.3877, 0.7187], ["O", 0.7899, 0.4841, 0.9573], ["O", 0.6797, 0.0369, 0.7183], ["Zn", 0.9654, 0.9844, 0.9499], ["O", 0.5568, 0.517, 0.8873], ["O", 0.2519, 0.1988, 0.4827], ["Zr", 0.0415, 0.7709, 0.7574], ["O", 0.2373, 0.8537, 0.8755], ["O", 0.7792, 0.0107, 0.9443], ["O", 0.0077, 0.0406, 0.4805], ["O", 0.1614, 0.7395, 0.5718], ["Zr", 0.8076, 0.1862, 0.705], ["O", 0.9917, 0.9713, 0.8881], ["Zn", 0.7756, 0.5759, 0.5983], ["O", 0.7819, 0.2015, 0.773], ["O", 0.1145, 0.9022, 0.7175], ["Zr", 0.3404, 0.4262, 0.6063], ["O", 0.0762, 0.6752, 0.8125], ["Zr", 0.9208, 0.3927, 0.9278], ["Zr", 0.2995, 0.8277, 0.5497], ["Zn", 0.502, 0.0785, 0.7098], ["O", 0.9805, 0.1938, 0.6596], ["O", 0.8732, 0.6432, 0.745], ["O", 0.6502, 0.8618, 0.6192], ["Zr", 0.5999, 0.2132, 0.6041], ["O", 0.0989, 0.436, 0.9478], ["O", 0.6067, 0.6108, 0.9864], ["Zr", 0.9051, 0.0466, 0.7917], ["O", 0.2531, 0.8023, 0.7748], ["O", 0.2518, 0.0184, 0.5498], ["O", 0.6292, 0.5648, 0.7872], ["O", 0.9173, 0.5442, 0.6404], ["Zn", 0.913, 0.3083, 0.8372], ["O", 0.1807, 0.2168, 0.8886], ["Zn", 0.8959, 0.8437, 0.8693], ["O", 0.4791, 0.1204, 0.6505], ["Zr", 0.4632, 0.5051, 0.8302], ["O", 0.378, 0.3725, 0.4476], ["O", 0.9646, 0.8128, 0.96], ["O", 0.444, 0.7365, 0.9527], ["Zr", 0.1727, 0.2512, 0.6766], ["O", 0.1317, 0.6441, 0.9819], ["O", 0.6249, 0.1165, 0.4476], ["Zn", 0.6843, 0.8851, 0.6844], ["O", 0.5217, 0.5396, 0.4777], ["Zn", 0.956, 0.564, 0.8352], ["O", 0.4009, 0.343, 0.8738], ["O", 0.4469, 0.7132, 0.5612], ["Zn", 0.7162, 0.0702, 0.8888], ["O", 0.8586, 0.4453, 0.8031], ["O", 0.0233, 0.4308, 0.8712], ["O", 0.5961, 0.3502, 0.8253], ["Zn", 0.1251, 0.1247, 0.518], ["O", 0.7629, 0.0029, 0.8335], ["O", 0.5137, 0.1436, 0.7725], ["Zr", 0.7061, 0.3879, 0.7729], ["O", 0.8709, 0.8849, 0.4452], ["O", 0.2559, 0.2576, 0.6161], ["O", 0.0028, 0.1635, 0.8289], ["Zn", 0.5685, 0.4835, 0.6673], ["Zn", 0.3181, 0.8318, 0.9292], ["O", 0.3219, 0.3724, 0.6863], ["O", 0.791, 0.3022, 0.8885], ["Zr", 0.2456, 0.5474, 0.6911], ["Zr", 0.2369, 0.0032, 0.7597], ["O", 0.9389, 0.0737, 0.7271], ["Zr", 0.0478, 0.6023, 0.5915], ["O", 0.0917, 0.0958, 0.9863], ["O", 0.2774, 0.5447, 0.8572], ["O", 0.0927, 0.6472, 0.7103], ["Zr", 0.2186, 0.3978, 0.8949], ["O", 0.6389, 0.6081, 0.6324], ["O", 0.4486, 0.977, 0.4791], ["O", 0.7439, 0.1545, 0.6443], ["O", 0.9315, 0.4552, 0.4697], ["O", 0.0833, 0.9625, 0.8007], ["Zr", 0.3338, 0.0707, 0.6114], ["Zr", 0.5046, 0.7398, 0.6257], ["Zr", 0.4448, 0.7677, 0.7507], ["O", 0.9873, 0.2157, 0.5451], ["O", 0.2917, 0.739, 0.488], ["O", 0.371, 0.8865, 0.6105], ["O", 0.7521, 0.5034, 0.5427], ["O", 0.215, 0.1625, 0.73], ["Zr", 0.1389, 0.0583, 0.8605], ["Zn", 0.852, 0.0849, 0.5077], ["O", 0.7921, 0.0294, 0.5617], ["Zr", 0.7497, 0.7114, 0.7891], ["O", 0.7954, 0.2407, 0.4817]]}, "definitions": "The barrier for holes is the channel's valence edge less the insulator's, and that for electrons is the insulator's conduction edge less the channel's. By our own rule, the glass's valence edge passes over one filled level for every 20 anions, which in oxides usually puts it 0.2 to 0.7 eV under the highest, and with nitrogen can put it further. Its conduction edge passes over up to as many empty levels that are spread over fewer than ten atoms.", "run_times": ["r²SCAN and HSE06 on the channel's crystal in our DFT code (8 atoms): 26 s on 16 vCPUs (Intel Xeon).", "melt, quench and vibrations of the glass with PET-MAD, 6 runs (109 atoms): 2,096 to 2,521 s each on 4 vCPUs (AMD EPYC).", "r²SCAN relaxation of the glass in our DFT code, 6 runs (109 atoms): 171 to 1,187 s each on 16 vCPUs (AMD EPYC, Intel Xeon).", "levels of the glass in our DFT code, once with HSE06 and twice with dielectric-dependent PBE0, 6 runs (109 atoms): 314 to 492 s each on 16 vCPUs (AMD EPYC, Intel Xeon).", "melt and quench of the insulator on the channel with PET-MAD, 10 runs (221 atoms): 831 to 1,867 s each on 16 vCPUs (AMD EPYC, Intel Xeon).", "r²SCAN relaxation of the stack in our DFT code, 10 runs (221 atoms): 110 to 210 s each on 16 vCPUs (AMD EPYC, Intel Xeon)."]}